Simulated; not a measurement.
{"formula": "C32H34", "space_group": "P-1", "property": "orbital make-up of the electronic states", "method": {"name": "r²SCAN+rVV10, with Löwdin's projections of the states", "program": "our DFT code", "known_error": "In our tests on 61 crystals, our DFT code and VASP agreed within 0.05 eV on a centre and 1 point on a share nine times in ten, but another choice of orbitals often changes a share by 10 to 60% of itself, and typically moves a centre by 0.1 eV, or by 0.3 for an early metal's d and 0.7 for a metal's p."}, "notes": ["Our DFT code projects the states on free atoms' orbitals, made orthogonal by Löwdin's method, and our own script averages over energy, so counts and shares are approximate.", "A shell's centre is the mean energy of the middle 80% of its filled states, over all its element's atoms, and its marks are the means around their 10% and 90% points. Its count includes its share of the bonds, so a formally empty shell has one too.", "Energies are from the valence-band top, and states are counted down to −12 eV, or −17 for C 2p. A shell may have gaps between its marks, so its centre is a mean and needn't be a level. Weight in a distant band can pull a mark far out, and the centre too.", "The shares of the highest filled and the lowest empty state are means over any states that are degenerate with them. Those within 0.3 eV can differ, since a flatter band nearby can outweigh that state.", "The rest of the states lies in shells that aren't named, such as most elements' outer s, or in no orbital, as between the atoms.", "The remaining notes are on the crystal's structure and ground state.", "In a crystal of molecules, the gap in r²SCAN+rVV10 was typically 35 to 45% narrower than by G₀W₀ in our tests."], "structure": {"cell": {"a": 6.036, "b": 8.764, "c": 10.576, "alpha": 97.09, "beta": 97.24, "gamma": 97.69}, "sites": [["C", "2i", 0.019, 0.0597, 0.2657], ["C", "2i", 0.0461, 0.9163, 0.304], ["C", "2i", 0.093, 0.5972, 0.6175], ["C", "2i", 0.0922, 0.6624, 0.8623], ["C", "2i", 0.1171, 0.1617, 0.6357], ["C", "2i", 0.1324, 0.4736, 0.4048], ["C", "2i", 0.1708, 0.8714, 0.7124], ["C", "2i", 0.1626, 0.5012, 0.8704], ["C", "2i", 0.1907, 0.7073, 0.7407], ["C", "2i", 0.2234, 0.5688, 0.5196], ["C", "2i", 0.2406, 0.7784, 0.9708], ["C", "2i", 0.3103, 0.0966, 0.6171], ["C", "2i", 0.3364, 0.953, 0.6549], ["C", "2i", 0.3979, 0.517, 0.8243], ["C", "2i", 0.4338, 0.6855, 0.7961], ["C", "2i", 0.4762, 0.7955, 0.9246], ["H", "2i", 0.0885, 0.3362, 0.1385], ["H", "2i", 0.0438, 0.4092, 0.8083], ["H", "2i", 0.0937, 0.2717, 0.6032], ["H", "2i", 0.1477, 0.1186, 0.2183], ["H", "2i", 0.1965, 0.866, 0.2874], ["H", "2i", 0.1692, 0.473, 0.9682], ["H", "2i", 0.1779, 0.8899, 0.9819], ["H", "2i", 0.2392, 0.456, 0.3308], ["H", "2i", 0.2431, 0.7343, 0.0631], ["H", "2i", 0.3993, 0.6218, 0.5324], ["H", "2i", 0.3965, 0.4341, 0.7381], ["H", "2i", 0.4411, 0.1571, 0.572], ["H", "2i", 0.3921, 0.2362, 0.0069], ["H", "2i", 0.4876, 0.9038, 0.6383], ["H", "2i", 0.4385, 0.2914, 0.2661], ["H", "2i", 0.4702, 0.0848, 0.0903], ["H", "2i", 0.4684, 0.5039, 0.1032]], "relaxed_in": "r²SCAN+rVV10", "starting_structure": "a measured one from the Crystallography Open Database"}, "values": {"filled_shells": {"C 2p": {"electrons_per_atom": 3.1, "centre_eV": -4.56, "lower_mark_eV": -10.8, "upper_mark_eV": -1.0}, "H 1s": {"electrons_per_atom": 0.7, "centre_eV": -5.02, "lower_mark_eV": -9.3, "upper_mark_eV": -2.0}}, "shares_within_0.3_eV_of_the_valence_band_top_percent": {"C 2p": 99, "H 1s": 1, "the rest": 1}, "shares_within_0.3_eV_of_the_conduction_band_bottom_percent": {"C 2p": 89, "H 1s": 2, "the rest": 8}, "shares_of_the_highest_filled_state_percent": {"C 2p": 99, "the rest": 1}, "shares_of_the_lowest_empty_state_percent": {"C 2p": 89, "H 1s": 3, "the rest": 8}}, "ground_state": {"method": "r²SCAN+rVV10", "program": "our DFT code", "energy_above_hull_meV_per_atom": 123, "magnetic_order": "none"}, "notes_on_the_results": {"notes": ["The remaining notes are on the crystal's structure and ground state.", "Its volume ends 7% smaller than in the measured structure from which it began. The calculation leaves out thermal and zero-point expansion."]}, "run_times": {"this_property": ["Our DFT code, r²SCAN+rVV10 single point with density of states (66 atoms, 45 k-points, 420-point k-mesh for the density of states): 2.0 min on 16 vCPUs (AMD EPYC)."]}}